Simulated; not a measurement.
{"formula": "RbTl3U2Te6", "space_group": "C2/m", "property": "Bader charges", "method": {"name": "r²SCAN+rVV10, with Bader's analysis of the density", "program": "our DFT code", "known_error": "In our tests on over 100 crystals, our DFT code's and VASP's mean charges of an element differed by 0.01 e in the median, and by about 0.3 e at most, in perchlorates, where our DFT code's match a calculation with all the electrons."}, "notes": ["Sites are numbered by element in the order of the structure's list, and are given only where an element's atoms differ by 0.05 e or more.", "A Bader charge is not an oxidation state: in a salt it's usually smaller, and in an alloy it also counts how the atoms share the space.", "Our own script averages the atoms' charges, and gives any maximum of the density on a bond between two like atoms of a non-metal or metalloid to those atoms.", "The values leave out spin–orbit coupling.", "The remaining notes are on the crystal's structure and ground state.", "A partly filled 5f shell has several states in r²SCAN, and a calculation can end in one that is up to 0.1 eV per atom above the lowest, with another gap and another ranking of the magnetic orders.", "The ground state's moments on uranium are the spins alone, without the orbital moments that spin–orbit coupling brings. The real moments on uranium, and their order, may be quite different, or they may vanish.", "The ground state's two gaps alone don't show whether spin–orbit coupling has inverted the bands.", "With spin–orbit coupling a gap in r²SCAN+rVV10 is usually too narrow, unless the bands are inverted, so it needn't be nearer the real one than the gap without.", "r²SCAN+rVV10 can choose the wrong magnetic order, or give one to a crystal that really has none."], "caution": "The crystal's structure or ground state is in some doubt; see the notes after the results.", "structure": {"cell": {"a": 20.616, "b": 4.563, "c": 9.715, "beta": 103.16}, "sites": [["Rb", "2a", 0, 0, 0], ["Tl", "2c", 0, 0, 0.5], ["Tl", "4i", 0.3441, 0, 0.1667], ["U", "4i", 0.3269, 0, 0.6665], ["Te", "4i", 0.173, 0, 0.563], ["Te", "4i", 0.1813, 0, 0.1216], ["Te", "4i", 0.4714, 0, 0.7218]], "relaxed_in": "r²SCAN+rVV10", "starting_structure": "a calculated one from the Alexandria database"}, "values": {"mean_charges_e": {"Rb": 0.76, "Tl": 0.48, "U": 1.75, "Te": -0.95}, "charges_of_unlike_sites_e": {"Te1": -0.97, "Te2": -0.99, "Te3": -0.89}, "mean_basin_volumes_Å3": {"Rb": 28.0, "Tl": 33.8, "U": 23.6, "Te": 44.7}}, "ground_state": {"method": "r²SCAN+rVV10", "program": "our DFT code", "energy_above_hull_meV_per_atom": 45, "magnetic_order": "antiferromagnetic"}, "notes_on_the_results": {"notes": ["The remaining notes are on the crystal's structure and ground state.", "In r²SCAN+rVV10, a gap as narrow as this crystal's is often half the real one, or less."]}, "run_times": {"this_property": ["Our DFT code, r²SCAN+rVV10 single point with Bader charges (12 atoms, 96 k-points, spin-polarised): 10 min on 16 vCPUs (Intel Xeon)."]}}